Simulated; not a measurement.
{"formula": "La4IrPt", "space_group": "C2/m", "property": "Bader charges", "method": {"name": "r²SCAN, with Bader's analysis of the density", "program": "our DFT code", "known_error": "In our tests on over 100 crystals, our DFT code's and VASP's mean charges of an element differed by 0.01 e in the median, and by about 0.3 e at most, in perchlorates, where our DFT code's match a calculation with all the electrons."}, "notes": ["Sites are numbered by element in the order of the structure's list, and are given only where an element's atoms differ by 0.05 e or more.", "A Bader charge is not an oxidation state: in a salt it's usually smaller, and in an alloy it also counts how the atoms share the space.", "Our own script averages the atoms' charges, and gives any maximum of the density on a bond between two like atoms of a non-metal or metalloid to those atoms.", "Electrons between the atoms, as in an electride, count as an atom's unless the density has a maximum there.", "The values leave out spin–orbit coupling."], "structure": {"cell": {"a": 11.955, "b": 9.265, "c": 7.46, "beta": 111.73}, "sites": [["La", "4i", 0.0968, 0, 0.7614], ["La", "4i", 0.345, 0, 0.2364], ["La", "8j", 0.128, 0.2887, 0.2458], ["Ir", "4e", 0.25, 0.25, 0], ["Pt", "4i", 0.1963, 0, 0.4679]], "relaxed_in": "r²SCAN", "starting_structure": "a calculated one from the Alexandria database"}, "values": {"mean_charges_e": {"La": 1.1, "Ir": -2.26, "Pt": -2.15}, "charges_of_unlike_sites_e": {"La1": 1.3, "La2": 0.99, "La3": 1.06}, "mean_basin_volumes_Å3": {"La": 29.3, "Ir": 37.1, "Pt": 37.7}}, "ground_state": {"method": "r²SCAN", "program": "our DFT code", "energy_above_hull_meV_per_atom": 22, "magnetic_order": "none"}, "run_times": {"this_property": ["Our DFT code, r²SCAN single point with Bader charges (12 atoms, 252 k-points): 27 s on 16 vCPUs (AMD EPYC)."]}}